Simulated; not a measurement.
{"formula": "Ba3Fe2RuO9", "space_group": "P6_3mc", "property": "band gap", "method": {"name": "HSE06, without phonons or spin–orbit coupling", "program": "dft", "known_error": "In our tests HSE06 left no gap in two magnets that are measured to have one of about 1 eV or more."}, "notes": ["The calculation keeps the crystal's symmetry, so it could miss a gap that needs orbitals or charges to order, or atoms to pair.", "Spin–orbit coupling, which is left out, can open a gap in a partly filled 4d or 5d shell.", "An atomic sphere holds only a third to three quarters of a 4d or 5d ion's spin.", "The remaining notes are on the crystal's structure and ground state.", "r²SCAN+U can choose the wrong magnetic order, or give one to a crystal that really has none."], "caution": "The crystal's structure or ground state is in some doubt; see the notes after the results.", "values": {"band_gap_eV": 0.0, "sizes_of_the_largest_moments_within_atomic_spheres_μB": {"Fe": 3.9, "Ru": 1.24, "O": 0.17}}, "structure": {"cell": {"a": 5.742, "c": 14.094}, "sites": [["Ba", "2a", 0, 0, 0], ["Ba", "2b", "1/3", "2/3", 0.1564], ["Ba", "2b", "1/3", "2/3", 0.8409], ["Fe", "2a", 0, 0, 0.2418], ["Fe", "2b", "1/3", "2/3", 0.6044], ["Ru", "2b", "1/3", "2/3", 0.4091], ["O", "6c", 0.1711, 0.8289, 0.3352], ["O", "6c", 0.1657, 0.8343, 0.6698], ["O", "6c", 0.485, 0.515, 0.4956]], "relaxed_in": "r²SCAN+U (U = 2.5 eV on Fe)", "starting_structure": "a guess, made by putting other elements into another crystal's structure, and relaxing or resizing it with learned potentials"}, "ground_state": {"method": "r²SCAN+U", "program": "dft", "energy_above_hull_meV_per_atom": 0, "band_gap_eV": 0.0, "magnetic_order": "antiferromagnetic", "kind_of_order_is_decided_in_this_method": false}, "notes_on_the_results": {"notes": ["The bands touch, cross or nearly do, so any gap is under 0.05 eV.", "The band edges aren't followed once the gap has closed, so how far the bands overlap or have crossed is unknown.", "The remaining notes are on the crystal's structure and ground state.", "The magnetic order is undecided, since the lowest states are too close to rank with confidence.", "Against the structure on which the magnetic orders were first compared, the lowest one's relaxation shifts atoms by up to 0.06 Å.", "The ground state's Fermi level lies about 0.1 eV below a gap of about 0.7 eV, with 2 holes between them for every 30 atoms.", "The crystal comes out as a metal with its U, which suits insulators: a U favours moments, and an order of charges or orbitals that would open a gap can be missed.", "The ground state leaves out spin–orbit coupling, which is strong on Ru, and can change or remove the moments, and with them the order and any gap."]}, "run_times": {"this_property": ["HSE06 single point with band energies, 2 runs (30 atoms, 50 k-points, bands at 7 k-points, spin-polarised): 2.4 to 3.4 min each on 32 vCPUs (AMD EPYC).", "PBEsol+U single point, 6 runs (30 atoms, 9 k-points, spin-polarised): 15 to 27 s each on 4 vCPUs (AMD EPYC), summing to 2.2 min.", "PBEsol+U search for the lowest filling of the orbitals (30 atoms, 9 k-points, spin-polarised, light settings): 3.1 min on 4 vCPUs (AMD EPYC).", "Together these used 3.4 vCPU-hours."]}}